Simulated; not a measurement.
{"series": "Wet etching by water, with 2 further water molecules: Si–OSiH₃, with OH or F on the centre", "what_changes": "the number of F groups on the centre", "about": "These values are gathered from the members' own records, and the series may have further members that aren't given here. A pair of members is compared in the methods that have both. The methods disagree on it if two put it in opposite orders, each by more than any stated margin, and it's otherwise too close to tell if one is within that margin. Signs are counted likewise. A percentage is null where the mean size is within the margin. Agreement between methods doesn't show that they're right.", "quantities": [{"quantity": "the free-energy barrier at 25 °C, in kJ/mol, as the largest rise from the separate reactants, their complex or an intermediate", "methods_and_checks": ["Each cluster is a free molecule, whose name gives the bond that breaks after a dash, or as atoms 1 and 2 of its SMILES, and one step's rate isn't a film's etch rate. The functionals' values are def2-TZVPD single points by PySCF 2.15.1, in SMD water unless another continuum is named, on B3LYP-D4's structures, which a learned potential proposed, and with B3LYP-D4's vibrations. Any CCSD(T) is Psi4 1.11's DLPNO, with MP2's correction to the basis limit and ωB97M-V's solvation. The separate reactants are the cluster alone, and the etchant with its waters, each at 1 mol/L but for water, which is pure. Every method's barrier is along the path whose top is the lowest found by ωB97M-V, though it may start from a minimum beside that path, and every method's highest free energy is on that same path, which needn't be the lowest by the other methods. These calculations missed their check against measurements. ωB97M-V's barriers are 13 kJ/mol (17%) off on average for molecules in water, and order 49 of 53 clearly different pairs rightly, but its differences are about as far off as the measured ones are large. Against films' etch rates it's 27 kJ/mol (30%) off for Si, Ge and their compounds, and 44 (54%) too low for metals' oxides. It orders only 24 of 35 clear pairs of films rightly, and wrongly makes nitride faster than silica in dilute HF, and Ge slower than Si in H₂O₂."], "members": [{"member": "Si(OH)₃–OSiH₃", "note": "Associative.", "ωB97M-V": 95.1, "PBE0-D3(BJ)": 88.5, "r²SCAN-D4": 78.2, "LC-ωPBE-D3(BJ)": 93.8, "CCSD(T)": 107.0, "ωB97M-V in C-PCM": 105.2}, {"member": "Si(OH)₂F–OSiH₃", "note": "Associative.", "ωB97M-V": 62.2, "PBE0-D3(BJ)": 58.3, "r²SCAN-D4": 49.0, "LC-ωPBE-D3(BJ)": 61.3, "CCSD(T)": 74.6, "ωB97M-V in C-PCM": 70.0}, {"member": "Si(OH)F₂–OSiH₃", "note": "Associative.", "ωB97M-V": 52.7, "PBE0-D3(BJ)": 55.1, "r²SCAN-D4": 49.3, "LC-ωPBE-D3(BJ)": 56.2, "CCSD(T)": 61.4, "ωB97M-V in C-PCM": 55.4}, {"member": "SiF₃–OSiH₃", "note": "Associative.", "ωB97M-V": 31.9, "PBE0-D3(BJ)": 35.0, "r²SCAN-D4": 27.4, "LC-ωPBE-D3(BJ)": 37.0, "CCSD(T)": 42.5, "ωB97M-V in C-PCM": 35.2}], "agreement": {"margin": 4.0, "all methods": {"on_each_member's_sign": {"agree": 4, "disagree": 0}, "on_each_pair's_order": {"agree": 5, "disagree": 0, "too_close_to_tell": 1}}, "PBE0-D3(BJ) against ωB97M-V": {"on_each_member's_sign": {"agree": 4, "disagree": 0}, "on_each_pair's_order": {"agree": 5, "disagree": 0, "too_close_to_tell": 1}, "mean_difference": -1.25, "mean_absolute_difference_as_percent_of_the_mean_size": 6.6, "mean_absolute_difference_in_changes_between_members_as_percent_of_their_mean_size": 17.8}, "r²SCAN-D4 against ωB97M-V": {"on_each_member's_sign": {"agree": 4, "disagree": 0}, "on_each_pair's_order": {"agree": 5, "disagree": 0, "too_close_to_tell": 1}, "mean_difference": -9.5, "mean_absolute_difference_as_percent_of_the_mean_size": 15.7, "mean_absolute_difference_in_changes_between_members_as_percent_of_their_mean_size": 24.7}, "LC-ωPBE-D3(BJ) against ωB97M-V": {"on_each_member's_sign": {"agree": 4, "disagree": 0}, "on_each_pair's_order": {"agree": 6, "disagree": 0}, "mean_difference": 1.6, "mean_absolute_difference_as_percent_of_the_mean_size": 4.5, "mean_absolute_difference_in_changes_between_members_as_percent_of_their_mean_size": 11.9}, "CCSD(T) against ωB97M-V": {"on_each_member's_sign": {"agree": 4, "disagree": 0}, "on_each_pair's_order": {"agree": 6, "disagree": 0}, "mean_difference": 10.9, "mean_absolute_difference_as_percent_of_the_mean_size": 18.0, "mean_absolute_difference_in_changes_between_members_as_percent_of_their_mean_size": 6.2}, "ωB97M-V in C-PCM against ωB97M-V": {"on_each_member's_sign": {"agree": 4, "disagree": 0}, "on_each_pair's_order": {"agree": 6, "disagree": 0}, "mean_difference": 5.98, "mean_absolute_difference_as_percent_of_the_mean_size": 9.9, "mean_absolute_difference_in_changes_between_members_as_percent_of_their_mean_size": 13.4}}}, {"quantity": "the path's highest free energy above the separate reactants at 25 °C, in kJ/mol", "methods_and_checks": ["Each cluster is a free molecule, whose name gives the bond that breaks after a dash, or as atoms 1 and 2 of its SMILES, and one step's rate isn't a film's etch rate. The functionals' values are def2-TZVPD single points by PySCF 2.15.1, in SMD water unless another continuum is named, on B3LYP-D4's structures, which a learned potential proposed, and with B3LYP-D4's vibrations. Any CCSD(T) is Psi4 1.11's DLPNO, with MP2's correction to the basis limit and ωB97M-V's solvation. The separate reactants are the cluster alone, and the etchant with its waters, each at 1 mol/L but for water, which is pure. Every method's barrier is along the path whose top is the lowest found by ωB97M-V, though it may start from a minimum beside that path, and every method's highest free energy is on that same path, which needn't be the lowest by the other methods. These calculations missed their check against measurements. ωB97M-V's barriers are 13 kJ/mol (17%) off on average for molecules in water, and order 49 of 53 clearly different pairs rightly, but its differences are about as far off as the measured ones are large. Against films' etch rates it's 27 kJ/mol (30%) off for Si, Ge and their compounds, and 44 (54%) too low for metals' oxides. It orders only 24 of 35 clear pairs of films rightly, and wrongly makes nitride faster than silica in dilute HF, and Ge slower than Si in H₂O₂."], "members": [{"member": "Si(OH)₃–OSiH₃", "ωB97M-V": 95.1, "PBE0-D3(BJ)": 88.5, "r²SCAN-D4": 78.2, "LC-ωPBE-D3(BJ)": 93.8, "CCSD(T)": 107.0, "ωB97M-V in C-PCM": 105.2}, {"member": "Si(OH)₂F–OSiH₃", "ωB97M-V": 62.2, "PBE0-D3(BJ)": 58.3, "r²SCAN-D4": 49.0, "LC-ωPBE-D3(BJ)": 61.3, "CCSD(T)": 74.6, "ωB97M-V in C-PCM": 70.0}, {"member": "Si(OH)F₂–OSiH₃", "ωB97M-V": 52.7, "PBE0-D3(BJ)": 55.1, "r²SCAN-D4": 49.3, "LC-ωPBE-D3(BJ)": 56.2, "CCSD(T)": 61.4, "ωB97M-V in C-PCM": 55.4}, {"member": "SiF₃–OSiH₃", "ωB97M-V": 31.9, "PBE0-D3(BJ)": 35.0, "r²SCAN-D4": 27.4, "LC-ωPBE-D3(BJ)": 37.0, "CCSD(T)": 42.5, "ωB97M-V in C-PCM": 35.2}], "agreement": {"margin": 4.0, "all methods": {"on_each_member's_sign": {"agree": 4, "disagree": 0}, "on_each_pair's_order": {"agree": 5, "disagree": 0, "too_close_to_tell": 1}}, "PBE0-D3(BJ) against ωB97M-V": {"on_each_member's_sign": {"agree": 4, "disagree": 0}, "on_each_pair's_order": {"agree": 5, "disagree": 0, "too_close_to_tell": 1}, "mean_difference": -1.25, "mean_absolute_difference_as_percent_of_the_mean_size": 6.6, "mean_absolute_difference_in_changes_between_members_as_percent_of_their_mean_size": 17.8}, "r²SCAN-D4 against ωB97M-V": {"on_each_member's_sign": {"agree": 4, "disagree": 0}, "on_each_pair's_order": {"agree": 5, "disagree": 0, "too_close_to_tell": 1}, "mean_difference": -9.5, "mean_absolute_difference_as_percent_of_the_mean_size": 15.7, "mean_absolute_difference_in_changes_between_members_as_percent_of_their_mean_size": 24.7}, "LC-ωPBE-D3(BJ) against ωB97M-V": {"on_each_member's_sign": {"agree": 4, "disagree": 0}, "on_each_pair's_order": {"agree": 6, "disagree": 0}, "mean_difference": 1.6, "mean_absolute_difference_as_percent_of_the_mean_size": 4.5, "mean_absolute_difference_in_changes_between_members_as_percent_of_their_mean_size": 11.9}, "CCSD(T) against ωB97M-V": {"on_each_member's_sign": {"agree": 4, "disagree": 0}, "on_each_pair's_order": {"agree": 6, "disagree": 0}, "mean_difference": 10.9, "mean_absolute_difference_as_percent_of_the_mean_size": 18.0, "mean_absolute_difference_in_changes_between_members_as_percent_of_their_mean_size": 6.2}, "ωB97M-V in C-PCM against ωB97M-V": {"on_each_member's_sign": {"agree": 4, "disagree": 0}, "on_each_pair's_order": {"agree": 6, "disagree": 0}, "mean_difference": 5.98, "mean_absolute_difference_as_percent_of_the_mean_size": 9.9, "mean_absolute_difference_in_changes_between_members_as_percent_of_their_mean_size": 13.4}}}, {"quantity": "the free energy of the whole reaction with the neutral reagent, between separate molecules with no explicit water at 25 °C, in kJ/mol", "methods_and_checks": ["Each cluster is a free molecule, whose name gives the bond that breaks after a dash, or as atoms 1 and 2 of its SMILES, and one step's rate isn't a film's etch rate. The functionals' values are def2-TZVPD single points by PySCF 2.15.1, in SMD water unless another continuum is named, on B3LYP-D4's structures, which a learned potential proposed, and with B3LYP-D4's vibrations. Any CCSD(T) is Psi4 1.11's DLPNO, with MP2's correction to the basis limit and ωB97M-V's solvation. The separate reactants are the cluster alone, and the etchant with its waters, each at 1 mol/L but for water, which is pure.", "Against eight measured equilibria, ωB97M-V's net reactions are 28 kJ/mol (109%) too favourable for the four in which HF replaces a borate's OH, and 6 (47%) off on average for the rest."], "members": [{"member": "Si(OH)₃–OSiH₃", "ωB97M-V": 4.7, "PBE0-D3(BJ)": 5.0, "r²SCAN-D4": 3.9, "LC-ωPBE-D3(BJ)": 6.6, "CCSD(T)": 7.1, "ωB97M-V in C-PCM": 5.4}, {"member": "Si(OH)₂F–OSiH₃", "ωB97M-V": 3.5, "PBE0-D3(BJ)": 3.8, "r²SCAN-D4": 2.5, "LC-ωPBE-D3(BJ)": 5.3, "CCSD(T)": 6.0, "ωB97M-V in C-PCM": 4.3}, {"member": "Si(OH)F₂–OSiH₃", "ωB97M-V": 1.2, "PBE0-D3(BJ)": 1.5, "r²SCAN-D4": 0.1, "LC-ωPBE-D3(BJ)": 3.1, "CCSD(T)": 3.9, "ωB97M-V in C-PCM": 1.9}, {"member": "SiF₃–OSiH₃", "ωB97M-V": 1.5, "PBE0-D3(BJ)": 1.7, "r²SCAN-D4": 0.1, "LC-ωPBE-D3(BJ)": 3.7, "CCSD(T)": 4.0, "ωB97M-V in C-PCM": 2.2}], "agreement": {"margin": 4.0, "all methods": {"on_each_member's_sign": {"agree": 0, "disagree": 0, "too_close_to_tell": 4}, "on_each_pair's_order": {"agree": 0, "disagree": 0, "too_close_to_tell": 6}}, "PBE0-D3(BJ) against ωB97M-V": {"on_each_member's_sign": {"agree": 1, "disagree": 0, "too_close_to_tell": 3}, "on_each_pair's_order": {"agree": 0, "disagree": 0, "too_close_to_tell": 6}, "mean_difference": 0.275, "mean_absolute_difference_as_percent_of_the_mean_size": null, "mean_absolute_difference_in_changes_between_members_as_percent_of_their_mean_size": null}, "r²SCAN-D4 against ωB97M-V": {"on_each_member's_sign": {"agree": 0, "disagree": 0, "too_close_to_tell": 4}, "on_each_pair's_order": {"agree": 0, "disagree": 0, "too_close_to_tell": 6}, "mean_difference": -1.07, "mean_absolute_difference_as_percent_of_the_mean_size": null, "mean_absolute_difference_in_changes_between_members_as_percent_of_their_mean_size": null}, "LC-ωPBE-D3(BJ) against ωB97M-V": {"on_each_member's_sign": {"agree": 1, "disagree": 0, "too_close_to_tell": 3}, "on_each_pair's_order": {"agree": 0, "disagree": 0, "too_close_to_tell": 6}, "mean_difference": 1.95, "mean_absolute_difference_as_percent_of_the_mean_size": null, "mean_absolute_difference_in_changes_between_members_as_percent_of_their_mean_size": null}, "CCSD(T) against ωB97M-V": {"on_each_member's_sign": {"agree": 1, "disagree": 0, "too_close_to_tell": 3}, "on_each_pair's_order": {"agree": 0, "disagree": 0, "too_close_to_tell": 6}, "mean_difference": 2.52, "mean_absolute_difference_as_percent_of_the_mean_size": null, "mean_absolute_difference_in_changes_between_members_as_percent_of_their_mean_size": null}, "ωB97M-V in C-PCM against ωB97M-V": {"on_each_member's_sign": {"agree": 1, "disagree": 0, "too_close_to_tell": 3}, "on_each_pair's_order": {"agree": 0, "disagree": 0, "too_close_to_tell": 6}, "mean_difference": 0.725, "mean_absolute_difference_as_percent_of_the_mean_size": null, "mean_absolute_difference_in_changes_between_members_as_percent_of_their_mean_size": null}}}]}